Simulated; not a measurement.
{"formula": "KMgFe(PO4)2", "space_group": "P2_1/c", "property": "relaxed structure and formation energy", "method": {"name": "r²SCAN+U (U = 2.5 eV on Fe)", "program": "dft", "known_error": "On oxides and halides with a U in our tests, it missed measured formation enthalpies by 0.03 eV per atom and volumes by 1% on average. Its competing phases and elements may have used any of our builds. Put on one zero, their energies agreed within 0.13 meV per atom in nine of ten, but about one magnetic run in fifty ended in another state."}, "notes": ["A learned potential took the relaxation's first steps, and DFT finished it. No distortion of lower symmetry was looked for, except any that an order of spins or orbitals brings, so the crystal may be unstable against one.", "The hull is built from a list of measured and predicted phases of these elements, in the same method. Most of those were relaxed by a learned potential and then loosely by DFT, which in a few left the potential's cell as it was.", "The energies of the metals with a U, and of O₂, F₂ and Cl₂, each have a shift that is fitted to measured formation enthalpies.", "A label such as P1 counts that element's sites, in the structure's order.", "Our list of phases has no other structure of this formula, so none was compared.", "In our tests on oxides, the gap in r²SCAN with a U missed measured ones by 0.5 eV on average, and was about as often too wide as too narrow.", "r²SCAN+U can choose the wrong magnetic order, or give one to a crystal that really has none."], "structure": {"cell": {"a": 5.177, "b": 14.526, "c": 9.21, "beta": 104.98}, "sites": [["K", "4e", 0.1717, 0.1784, 0.321], ["Mg", "4e", 0.2414, 0.0487, 0.9667], ["Fe", "4e", 0.2277, 0.6283, 0.8837], ["P", "4e", 0.2566, 0.6728, 0.5371], ["P", "4e", 0.3086, 0.007, 0.6808], ["O", "4e", 0.0597, 0.0491, 0.7243], ["O", "4e", 0.0879, 0.5869, 0.4716], ["O", "4e", 0.1143, 0.7438, 0.9452], ["O", "4e", 0.2272, 0.581, 0.0898], ["O", "4e", 0.2376, 0.6896, 0.6987], ["O", "4e", 0.4166, 0.0781, 0.5875], ["O", "4e", 0.454, 0.166, 0.9701], ["O", "4e", 0.499, 0.0118, 0.1661]], "relaxed_in": "r²SCAN+U (U = 2.5 eV on Fe)", "before_relaxation": {"source": "a calculated one from the Materials Project", "space_group": "P2_1/c", "cell": {"a": 5.241, "b": 14.672, "c": 9.325, "beta": 105.03}, "sites": [["K", "4e", 0.1762, 0.1769, 0.3197], ["Mg", "4e", 0.2414, 0.0491, 0.9665], ["Fe", "4e", 0.2267, 0.6281, 0.8831], ["P", "4e", 0.2559, 0.6728, 0.5372], ["P", "4e", 0.3099, 0.0068, 0.6807], ["O", "4e", 0.061, 0.0484, 0.7238], ["O", "4e", 0.0877, 0.587, 0.4709], ["O", "4e", 0.1149, 0.7439, 0.9451], ["O", "4e", 0.2294, 0.5809, 0.089], ["O", "4e", 0.2338, 0.6894, 0.6978], ["O", "4e", 0.4177, 0.0785, 0.5889], ["O", "4e", 0.4545, 0.1664, 0.9687], ["O", "4e", 0.4988, 0.0127, 0.1667]]}}, "values": {"formation_energy_eV_per_atom": -2.56, "energy_above_hull_meV_per_atom": 0, "band_gap_eV": 2.88, "gap_is_direct": true, "least_direct_gap_eV": 2.88, "density_g_per_cm3": 3.07, "volume_Å3_per_atom": 12.87, "magnetic_order": "antiferromagnetic", "kind_of_order_is_decided_in_this_method": true, "net_moment_μB_per_formula_unit": 0.0, "dimensions_of_bonding": 3, "is_polar": false, "nearest_neighbours_Å": {"P–O": 1.52, "Fe–O": 1.91, "Mg–O": 2.01, "K–O": 2.76}, "neighbours": {"K": "10 O at 2.76 to 3.50 Å [1 more O at 3.65 Å]", "Mg": "6 O at 2.01 to 2.22 Å [MgO₆ octahedron, uneven bonds, angles 66 to 105°]", "Fe": "5 O at 1.91 to 2.02 Å [FeO₅ trigonal bipyramid]", "P1 and P2": "4 O at 1.52 to 1.57 Å", "O1": "1 P at 1.57 Å, 1 Fe at 1.94 Å (P–O–Fe 132°) and 1 Mg at 2.19 Å", "O2": "1 P at 1.55 Å, 2 Mg at 2.01 and 2.13 Å and 1 K at 2.99 Å", "O3": "1 P at 1.55 Å, 1 Fe at 1.91 Å (P–O–Fe 135°) and 2 K at 2.76 and 3.06 Å", "O4": "1 P at 1.53 Å, 1 Fe at 2.02 Å (P–O–Fe 137°) and 2 K at 2.80 and 3.32 Å", "O5 and O6": "1 P at 1.54 Å, 1 Fe at 1.93 Å (P–O–Fe 130 to 143°) and 1 K at 2.83 to 2.85 Å", "O7": "1 P at 1.52 Å, 1 Mg at 2.02 Å and 1 K at 2.85 Å", "O8": "1 P at 1.53 Å, 2 Mg at 2.04 and 2.22 Å and 1 K at 3.47 Å"}, "shortest_distances_of_other_pairs_Å": {"Mg–Mg": 2.95, "K–P": 3.47, "K–Fe": 3.64, "Mg–Fe": 3.69, "K–Mg": 3.86}, "lowest_mixture_of_other_formulas": [{"formula": "K3Fe5(PO4)6", "space_group": "C2/c", "share_of_atoms": 0.45, "formation_energy_eV_per_atom": -2.315, "structure_is_from": "the Materials Project"}, {"formula": "KMg4(PO4)3", "space_group": "Pnnm", "share_of_atoms": 0.355, "formation_energy_eV_per_atom": -2.906, "structure_is_from": "the Materials Project"}, {"formula": "K4MgFe3(PO4)5", "space_group": "Cc", "share_of_atoms": 0.195, "formation_energy_eV_per_atom": -2.452, "structure_is_from": "the Materials Project"}], "energy_above_that_mixture_meV_per_atom": -8}, "notes_on_the_results": {"notes": ["Through its 6 O, Mg shares edges with 2 Mg and 1 P, and corners with 1 Fe and 4 P. Through its 5 O, Fe shares corners with 1 Mg and 5 P. Through its 4 O, P1 shares corners with 3 Mg and 2 Fe. Through its 4 O, P2 shares an edge with 1 Mg, and corners with 1 Mg and 3 Fe. That count leaves out K.", "The formation energy is relative to bcc K, hcp Mg, Fe's fitted energy, black P (measured enthalpies usually start from red P or else from white P, which lies higher) and O₂'s fitted energy.", "The relaxed crystal is itself among the listed phases, one from the Materials Project, and the Materials Project or the COD lists a sample in its space group.", "Occupations of the d shells' natural orbitals, out of 1 for each spin, with U = 2.5 eV on Fe: Fe, majority 1.00 × 2, 0.99 × 3 and minority 0.24, 0.16, 0.15, 0.11, 0.09.", "The band gap is direct, at a point near k = (0.29, 0, −0.3). The valence bands are as high at a point near k = (0.53, 0, −0.22), to within 0.01 eV. The conduction bands are as low at a point near k = (0.25, 0, 0), to within 0.01 eV. Here k is in the reciprocal axes of the conventional cell."]}, "run_times": {"relaxation_and_ground_state": ["The learned potential PET-OMat, first guess at the structure, which DFT may not use (52 atoms): 14 s on 4 vCPUs (AMD EPYC).", "r²SCAN+U single point, 19 runs: from 12 s (52 atoms, 16 k-points, spin-polarised) to 77 s (52 atoms, 56 k-points, spin-polarised) on 16 vCPUs (AMD EPYC), summing to 9.2 min.", "r²SCAN+U relaxation (52 atoms, 16 k-points, spin-polarised, 6 steps): 41 s on 16 vCPUs (AMD EPYC).", "r²SCAN+U single point with band energies, 2 runs (52 atoms, 56 k-points, spin-polarised): 1.7 min (bands at 88 k-points) and 2.8 min (bands at 70 k-points) on 16 vCPUs (AMD EPYC).", "Together these used 3.8 vCPU-hours."]}}